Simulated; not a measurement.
{"formula": "HoIr2", "space_group": "Fd-3m", "property": "Bader charges", "method": {"name": "r²SCAN, with Bader's analysis of the density", "program": "our DFT code", "known_error": "In our tests on ten compounds of lanthanides with 4f in the core, our DFT code's charge on the lanthanide was 0.03 to 0.08 e higher than VASP's, and no other element's differed by more."}, "notes": ["A Bader charge is not an oxidation state: in a salt it's usually smaller, and in an alloy it also counts how the atoms share the space.", "Our own script averages the atoms' charges, and gives any maximum of the density on a bond between two like atoms of a non-metal or metalloid to those atoms.", "Electrons between the atoms, as in an electride, count as an atom's unless the density has a maximum there.", "The values leave out spin–orbit coupling.", "The remaining notes are on the crystal's structure and ground state.", "Ho is calculated as trivalent, with its 4f electrons held in the core, so their moment and levels are left out. Its PAW file is pslibrary's, regenerated with an added f projector that was set by agreement with VASP.", "The ground state's values with spin–orbit coupling are our DFT code's without it, plus the changes that VASP finds in r²SCAN, since our DFT code can't add it with our PAW files that hold 4f electrons in the core."], "values": {"mean_charges_e": {"Ho": 1.64, "Ir": -0.82}, "mean_basin_volumes_Å3": {"Ho": 14.6, "Ir": 19.2}}, "structure": {"origin_choice": 2, "cell": {"a": 7.507}, "sites": [["Ho", "8a", 0.125, 0.125, 0.125], ["Ir", "16d", 0.5, 0.5, 0.5]], "relaxed_in": "r²SCAN", "starting_structure": "a measured one from the Crystallography Open Database"}, "ground_state": {"method": "r²SCAN", "program": "our DFT code", "energy_above_hull_meV_per_atom": 0, "magnetic_order_without_4f_moments": "none"}, "notes_on_the_results": {"notes": ["The remaining notes are on the crystal's structure and ground state.", "Spin–orbit coupling takes the ground state's density of states at the Fermi level from 0.52 to 0.64 per eV per atom."]}, "run_times": {"this_property": ["Our DFT code, r²SCAN single point with Bader charges (6 atoms, 1,024 k-points): 11 s on 4 vCPUs (AMD EPYC)."]}}